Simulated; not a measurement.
{"formula": "Y3Pt4Ge13", "space_group": "Cc", "property": "orbital make-up of the electronic states", "method": {"name": "r²SCAN, with Löwdin's projections of the states", "program": "our DFT code", "known_error": "In our tests on 61 crystals, our DFT code and VASP agreed within 0.05 eV on a centre and 1 point on a share nine times in ten, but another choice of orbitals often changes a share by 10 to 60% of itself, and typically moves a centre by 0.1 eV, or by 0.3 for an early metal's d and 0.7 for a metal's p."}, "notes": ["Our DFT code projects the states on free atoms' orbitals, made orthogonal by Löwdin's method, and our own script averages over energy, so counts and shares are approximate.", "A shell's centre is the mean energy of the middle 80% of its filled states, over all its element's atoms, and its marks are the means around their 10% and 90% points. Its count includes its share of the bonds, so a formally empty shell has one too.", "Energies are from the Fermi level, and states are counted down to −12 eV, or −17 for Y 4d, Ge 4s and Ge 4p. A shell may have gaps between its marks, so its centre is a mean and needn't be a level. Weight in a distant band can pull a mark far out, and the centre too.", "Densities of states are of both spins, and are converged to about 5%, except beside narrow peaks and in dips. Those at the Fermi level are averaged over about 0.1 eV, so beside a steep edge they take in its tail.", "The rest of the states lies in shells that aren't named, such as most elements' outer s, or in no orbital, as between the atoms. Most metals' empty p shells aren't projected on, so their neighbours' counts and shares take in part of that weight.", "The d shell of Y is wide enough to take in part of the neighbours' states, so its weight in the filled states and at the Fermi level can be too high.", "These states are calculated without spin–orbit coupling, which would split Pt 5d."], "values": {"filled_shells": {"Y 4d": {"electrons_per_atom": 2.1, "centre_eV": -3.84, "lower_mark_eV": -9.5, "upper_mark_eV": -0.9}, "Pt 5d": {"electrons_per_atom": 8.9, "centre_eV": -4.69, "lower_mark_eV": -6.6, "upper_mark_eV": -2.8}, "Ge 4s": {"electrons_per_atom": 1.5, "centre_eV": -8.89, "lower_mark_eV": -12.0, "upper_mark_eV": -2.9}, "Ge 4p": {"electrons_per_atom": 2.7, "centre_eV": -4.06, "lower_mark_eV": -9.0, "upper_mark_eV": -1.2}}, "states_at_the_fermi_level_per_eV_per_atom": 0.24, "mean_states_per_eV_per_atom_in_ranges_from_the_fermi_level": {"−1.5 to 0 eV": 0.3, "−0.3 to 0 eV": 0.28, "0 to 0.3 eV": 0.24, "0 to 1.5 eV": 0.44}, "shares_at_the_fermi_level_percent": {"Ge 4p": 45, "Y 4d": 18, "Ge 4s": 16, "Pt 5d": 15, "the rest": 5}, "states_at_the_fermi_level_per_eV_per_atom_of_its_element": {"Y 4d": 0.3, "Pt 5d": 0.18, "Ge 4s": 0.059, "Ge 4p": 0.17}}, "structure": {"cell": {"a": 12.765, "b": 12.739, "c": 9.122, "beta": 90.45}, "sites": [["Y", "4a", 0, 0.0006, 0], ["Y", "4a", 0.124, 0.3756, 0.7561], ["Y", "4a", 0.3791, 0.1202, 0.755], ["Pt", "4a", 0.0028, 0.249, 0.5041], ["Pt", "4a", 0.0037, 0.252, 1.0024], ["Pt", "4a", 0.2511, -0.0007, 0.4966], ["Pt", "4a", 0.258, 0.4984, 0.5075], ["Ge", "4a", 0.0036, 0.158, 0.7539], ["Ge", "4a", 0.0603, 0.1755, 0.2551], ["Ge", "4a", 0.0748, 0.4281, 0.0802], ["Ge", "4a", 0.093, 0.4114, 0.3927], ["Ge", "4a", 0.1571, 0.015, 0.7496], ["Ge", "4a", 0.1934, 0.1922, 0.5333], ["Ge", "4a", 0.1996, 0.1952, 0.9956], ["Ge", "4a", 0.2489, 0.2437, 0.2546], ["Ge", "4a", 0.3147, 0.4258, 0.2554], ["Ge", "4a", 0.3367, 0.3319, 0.61], ["Ge", "4a", 0.334, 0.3319, 0.9038], ["Ge", "4a", 0.3799, 0.1232, 0.363], ["Ge", "4a", 0.4224, 0.0771, 0.0889]], "relaxed_in": "r²SCAN", "starting_structure": "a calculated one from the Materials Project"}, "ground_state": {"method": "r²SCAN", "program": "our DFT code", "energy_above_hull_meV_per_atom": 93, "magnetic_order": "none"}, "notes_on_the_results": {"notes": ["Within 1.5 eV of the Fermi level the density of states, per eV and atom and averaged over about 0.1 eV, is highest (0.59) at +1.40 eV. Within 1.5 eV of the Fermi level it is lowest (0.14) at −0.70 eV."]}, "run_times": {"this_property": ["Our DFT code, r²SCAN single point with density of states (40 atoms, 4×4×4 k-mesh, 8×8×8 k-mesh for the density of states): 29 min on 16 vCPUs (Intel Xeon)."]}}